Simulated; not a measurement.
{"material": "amorphous SiO₂/largely crystalline HfO₂ with an oxide layer of 50% Dy and 50% Ta", "family": "dipole layers between amorphous silica and largely crystalline hafnia", "design": {"dopant": "Ta", "codopant": "Dy", "share": 50}, "added_cations_1e14_per_cm2": {"Dy": 3.63, "Ta": 3.63}, "method": "Learned potentials made this structure. NEP89 quenched the two films, and PET-MAD relaxed them, and then, with every mass set to 25 u, melted the middle of the stack at 5000 K, held it at 3200 K for 4.5 ps, cooled it to 1400 K in 9 ps and then to 100 K, and relaxed it. r²SCAN in our DFT code at 500 eV (PAW, Γ point, dipole correction) then relaxed it for up to 12 steps, towards 0.12 eV/Å. Atoms tagged 0 stayed where the potentials put them, and those tagged 2 moved as one body. The undoped stacks' and crystalline oxides' values were calculated beforehand in our DFT code, with the same PAW files. A threshold shift is the vacuum step of a blank, which is the same stack with a layer of HfO₂, less this stack's. The learned potential is poor for open 4f shells, so it melted Y in place of Dy, and only the DFT relaxation tells the two apart. There Dy is trivalent, with its 4f electrons held in the core, so their levels are left out of the gap.", "check_against_measurements": "This method missed its check: for six elements, differences between mean shifts were 0.32 V off, where 0.25 was allowed and predicting no change gives 0.44. That supports a large change's direction, and not its size. The other quantities are unchecked. Measured with Dy alone, in other stacks: about −0.25 V from a 1 nm cap, of which an unknown share reached the interface (Van Elshocht et al., Journal of Vacuum Science and Technology B 27, 209, 2009).", "limits": "There is no silicon channel, gate metal or fixed charge, and the layer was put at the interface by hand. The potentials have no explicit long-range electrostatics. PET-MAD's energies favour large dipoles more than r²SCAN's do, so it probably exaggerates differences between layers. The slab's free faces can set its gap. The melt's height is fixed by an assumed volume for each oxide, which the added thickness mostly repeats.", "note": "This is one small glass. Its step scatters from glass to glass by 0.6 to 1.2 V, depending on the layer, so only the mean of many is a prediction. A state's shares are as our DFT code divides it among the atoms, and another division would give other shares.", "caution": "Some of these results are doubtful; see the notes after them.", "zero_of_the_shifts": "The blank only adds HfO₂ to HfO₂, which should shift nothing, yet its vacuum step lies 0.26 ± 0.05 V from that of the stack with no layer, for an unknown cause. So the zero of these shifts is unsure by about that much, and those from the blank were mostly more negative than the measured ones. This layer's mean shift is negative from the blank and positive from the stack with no layer, so the calculation doesn't show which way it moves a threshold.", "threshold_shift_of_all_cells_V": {"mean": -0.116, "standard_error": 0.074, "cells": 128, "mean_from_the_stack_with_no_layer": 0.149}, "r2SCAN": {"vacuum_step_hafnia_less_silica_eV": -1.08, "slab_gap_eV": 3.704, "highest_filled_state_shares": {"Si": 0.0, "O": 0.95, "Hf": 0.03, "Dy": 0.01, "Ta": 0.01}, "lowest_empty_state_shares": {"Si": 0.0, "O": 0.4, "Hf": 0.26, "Dy": 0.01, "Ta": 0.34}, "threshold_shift_V": -0.715, "largest_force_left_eV_per_angstrom": 0.064, "dopants": {"Dy": {"effective_coordination_number": 4.89, "oxygen_bond_angstrom": 2.231, "share_of_its_oxygens_on_Si": 0.5, "share_of_its_oxygens_on_Hf": 0.55}, "Ta": {"effective_coordination_number": 4.97, "oxygen_bond_angstrom": 1.943, "share_of_its_oxygens_on_Si": 0.0, "share_of_its_oxygens_on_Hf": 0.86}}, "Si_O_Si_bridges": 44, "oxygens_on_one_Si": 8, "O_O_bonds": 0}, "structure_from_the_learned_potentials": {"cell_angstrom": [10.5, 10.5, 29.0], "elements": "Si O O Si O O Si O O O O O O O O O O O Si Si O Si O O O O Si Si O O Si O O Si Si O Si O Si Si O O O O Si Si O O O O O O O Si Si O O O Si Si Si O O Si O O O Si O O O Si O O O O Hf O O O O Hf O O O O Hf O O O O O O Hf O Hf O O Hf O O O O Hf Hf Hf Hf Hf O Hf Hf Hf Hf O Hf Hf Hf O Hf O O O O Hf O Hf O O O O O O O O O O Hf O O Hf O Hf O O O Dy O O O O Ta Ta O O Dy O O Dy O O O O Ta O O O Ta Dy", "tags": "001001101000110110010000100110111011001001111000011011011100100101110101111211211112112222121222212212221121211121221122111221112212122211222112111111111111111111111111", "positions_angstrom": [[9.808, 4.388, 5.842], [6.827, 3.411, 7.636], [5.671, 1.236, 14.82], [0.954, 9.727, 6.29], [6.502, 7.398, 5.294], [4.982, 6.804, 9.668], [3.032, 4.536, 9.05], [2.878, 5.903, 8.198], [8.502, 7.511, 9.613], [0.759, 0.532, 5.304], [5.803, 4.938, 5.846], [9.678, 7.114, 7.298], [5.422, 6.033, 12.245], [4.437, 0.501, 11.234], [9.866, 4.404, 7.457], [2.932, 8.238, 9.134], [9.96, 0.774, 11.609], [4.779, 7.23, 7.131], [6.358, 0.833, 6.278], [8.672, 0.08, 10.944], [8.28, 4.0, 5.448], [10.03, 7.358, 5.735], [0.396, 3.266, 5.35], [7.738, 0.859, 7.177], [6.147, 4.553, 10.072], [0.888, 8.255, 5.609], [6.811, 3.658, 6.04], [9.483, 7.802, 10.859], [2.018, 9.924, 10.838], [4.859, 0.7, 6.994], [10.433, 4.024, 9.007], [2.906, 7.672, 11.806], [5.685, 2.465, 12.299], [3.263, 0.778, 7.428], [5.83, 3.434, 8.924], [3.565, 4.814, 10.625], [3.914, 7.117, 8.474], [10.159, 9.804, 7.312], [5.831, 1.359, 11.144], [6.037, 6.415, 6.489], [4.265, 3.652, 8.455], [9.836, 5.017, 10.169], [5.953, 2.006, 9.669], [1.563, 3.933, 8.963], [5.068, 5.597, 10.743], [0.844, 1.93, 6.155], [7.196, 6.24, 7.648], [6.655, 10.052, 5.297], [10.175, 5.834, 5.168], [2.059, 1.91, 11.12], [9.158, 6.685, 11.993], [2.39, 1.992, 6.718], [0.544, 7.862, 10.44], [2.974, 0.663, 10.551], [7.415, 8.677, 5.691], [8.827, 9.099, 11.521], [10.212, 2.612, 9.87], [3.196, 0.958, 9.001], [9.21, 0.554, 7.824], [8.287, 7.394, 8.066], [0.388, 2.015, 11.228], [6.299, 2.237, 5.433], [8.869, 8.301, 5.047], [2.122, 8.319, 10.583], [10.222, 1.77, 7.354], [8.993, 4.453, 12.934], [7.188, 0.531, 11.387], [5.518, 2.61, 13.916], [7.6, 8.695, 7.334], [8.88, 0.225, 9.354], [2.43, 9.941, 6.958], [9.965, 5.25, 11.84], [5.89, 5.72, 17.374], [6.223, 10.441, 20.191], [4.568, 3.968, 18.995], [6.277, 9.01, 23.942], [4.01, 1.959, 16.262], [8.043, 6.845, 15.515], [2.779, 9.013, 23.944], [8.089, 2.475, 18.108], [8.447, 5.046, 18.171], [9.608, 9.217, 18.579], [8.179, 7.582, 17.907], [4.524, 6.608, 21.939], [9.709, 0.262, 20.251], [2.728, 5.51, 20.263], [4.522, 2.61, 23.516], [9.775, 6.572, 23.901], [1.026, 9.332, 22.131], [2.775, 3.758, 23.953], [4.456, 1.053, 18.222], [6.273, 1.317, 23.887], [2.364, 2.806, 19.918], [2.776, 10.447, 22.41], [1.018, 1.362, 21.931], [6.278, 10.448, 22.414], [4.521, 1.357, 21.93], [1.238, 3.737, 14.852], [9.777, 10.452, 22.417], [9.777, 9.015, 23.948], [9.828, 5.235, 20.344], [4.526, 9.33, 22.125], [8.026, 1.361, 21.934], [4.527, 7.864, 23.52], [1.142, 1.095, 19.818], [7.814, 1.15, 19.78], [1.023, 2.61, 23.521], [1.119, 4.467, 19.761], [6.27, 3.758, 23.943], [8.256, 6.422, 19.791], [6.535, 3.94, 18.355], [9.814, 3.087, 14.377], [8.028, 7.864, 23.521], [10.466, 2.742, 19.255], [6.274, 5.198, 22.42], [2.774, 5.199, 22.426], [4.338, 5.97, 19.079], [9.465, 7.994, 20.052], [1.026, 7.866, 23.526], [9.774, 1.319, 23.891], [5.995, 9.279, 16.893], [6.456, 5.42, 20.105], [2.882, 3.407, 16.836], [9.776, 5.202, 22.427], [8.029, 6.61, 21.938], [9.618, 6.369, 16.683], [8.086, 10.444, 18.136], [3.227, 8.87, 18.115], [8.026, 4.084, 22.134], [8.03, 9.333, 22.128], [6.366, 2.564, 19.947], [2.776, 6.571, 23.897], [6.397, 3.894, 14.305], [2.772, 1.316, 23.881], [1.025, 4.085, 22.139], [6.279, 6.568, 23.891], [5.043, 9.57, 18.653], [0.999, 5.35, 12.204], [4.521, 4.081, 22.128], [8.024, 2.612, 23.52], [9.773, 3.761, 23.953], [4.298, 2.106, 19.931], [2.933, 0.305, 20.295], [1.022, 6.613, 21.943], [0.748, 6.211, 15.619], [2.365, 3.904, 12.992], [5.508, 7.67, 18.921], [5.876, 2.75, 16.879], [2.577, 8.393, 15.297], [3.208, 5.467, 14.5], [6.481, 7.379, 16.662], [2.002, 9.284, 16.806], [2.642, 0.443, 16.226], [3.918, 2.795, 14.264], [3.754, 7.388, 13.747], [0.84, 10.354, 18.27], [8.515, 1.661, 14.541], [7.158, 5.71, 13.667], [10.247, 2.073, 16.408], [5.656, 7.226, 14.967], [0.589, 4.86, 17.821], [0.168, 8.248, 17.09], [9.719, 3.365, 17.531], [9.219, 4.402, 15.882], [0.41, 2.798, 12.628], [3.13, 6.036, 17.484], [2.211, 5.072, 16.056], [7.356, 1.142, 16.203]]}, "structure_after_r2SCAN": {"cell_angstrom": [10.5, 10.5, 29.0], "elements": "Si O O Si O O Si O O O O O O O O O O O Si Si O Si O O O O Si Si O O Si O O Si Si O Si O Si Si O O O O Si Si O O O O O O O Si Si O O O Si Si Si O O Si O O O Si O O O Si O O O O Hf O O O O Hf O O O O Hf O O O O O O Hf O Hf O O Hf O O O O Hf Hf Hf Hf Hf O Hf Hf Hf Hf O Hf Hf Hf O Hf O O O O Hf O Hf O O O O O O O O O O Hf O O Hf O Hf O O O Dy O O O O Ta Ta O O Dy O O Dy O O O O Ta O O O Ta Dy", "tags": "001001101000110110010000100110111011001001111000011011011100100101110101111211211112112222121222212212221121211121221122111221112212122211222112111111111111111111111111", "positions_angstrom": [[9.808, 4.388, 5.842], [6.827, 3.411, 7.636], [5.685, 1.455, 14.602], [0.954, 9.727, 6.29], [6.502, 7.398, 5.294], [4.997, 6.826, 9.641], [3.042, 4.542, 9.049], [2.878, 5.903, 8.198], [8.474, 7.614, 9.605], [0.759, 0.532, 5.304], [5.803, 4.938, 5.846], [9.678, 7.114, 7.298], [5.518, 6.128, 12.163], [4.492, 0.534, 11.238], [9.866, 4.404, 7.457], [2.928, 8.264, 9.07], [10.013, 0.868, 11.614], [4.779, 7.23, 7.131], [6.358, 0.833, 6.278], [8.714, 0.18, 10.965], [8.28, 4.0, 5.448], [10.03, 7.358, 5.735], [0.396, 3.266, 5.35], [7.738, 0.859, 7.177], [6.174, 4.566, 10.025], [0.888, 8.255, 5.609], [6.811, 3.658, 6.04], [9.482, 7.912, 10.826], [2.08, 9.936, 10.857], [4.859, 0.7, 6.994], [10.437, 4.058, 8.978], [2.926, 7.618, 11.668], [5.696, 2.641, 12.121], [3.263, 0.778, 7.428], [5.832, 3.432, 8.909], [3.609, 4.835, 10.613], [3.914, 7.117, 8.474], [10.159, 9.804, 7.312], [5.866, 1.421, 11.102], [6.037, 6.415, 6.489], [4.265, 3.652, 8.455], [9.776, 5.102, 10.04], [5.972, 1.982, 9.596], [1.569, 3.953, 8.965], [5.121, 5.621, 10.705], [0.844, 1.93, 6.155], [7.196, 6.24, 7.648], [6.655, 10.052, 5.297], [10.175, 5.834, 5.168], [2.111, 1.94, 11.033], [9.152, 6.768, 11.928], [2.39, 1.992, 6.718], [0.525, 7.968, 10.36], [3.026, 0.675, 10.548], [7.415, 8.677, 5.691], [8.862, 9.195, 11.538], [10.214, 2.671, 9.859], [3.247, 0.928, 8.996], [9.21, 0.554, 7.824], [8.287, 7.394, 8.066], [0.458, 2.084, 11.185], [6.299, 2.237, 5.433], [8.869, 8.301, 5.047], [2.123, 8.343, 10.515], [10.222, 1.77, 7.354], [9.016, 4.508, 12.75], [7.233, 0.632, 11.416], [5.587, 2.847, 13.732], [7.6, 8.695, 7.334], [8.906, 0.271, 9.368], [2.43, 9.941, 6.958], [9.954, 5.337, 11.688], [6.013, 6.019, 17.09], [6.359, 10.76, 19.889], [4.709, 4.281, 18.71], [6.436, 9.324, 23.632], [4.063, 2.266, 16.04], [8.159, 7.144, 15.272], [2.938, 9.326, 23.634], [8.208, 2.764, 17.806], [8.576, 5.354, 17.893], [9.758, 9.525, 18.305], [8.305, 7.9, 17.638], [4.682, 6.921, 21.629], [9.866, 0.567, 19.953], [2.876, 5.812, 19.964], [4.68, 2.923, 23.206], [9.934, 6.885, 23.59], [1.184, 9.646, 21.82], [2.934, 4.072, 23.643], [4.589, 1.355, 17.932], [6.432, 1.63, 23.576], [2.516, 3.109, 19.621], [2.934, 10.761, 22.1], [1.176, 1.675, 21.621], [6.436, 10.761, 22.104], [4.68, 1.67, 21.62], [1.33, 4.04, 14.651], [9.935, 10.765, 22.106], [9.936, 9.328, 23.638], [9.98, 5.54, 20.042], [4.685, 9.644, 21.814], [8.184, 1.674, 21.624], [4.686, 8.177, 23.21], [1.299, 1.408, 19.519], [7.961, 1.463, 19.488], [1.182, 2.923, 23.21], [1.271, 4.775, 19.463], [6.429, 4.072, 23.633], [8.409, 6.731, 19.501], [6.664, 4.246, 18.044], [9.918, 3.25, 14.218], [8.187, 8.177, 23.211], [10.597, 3.055, 18.992], [6.432, 5.512, 22.109], [2.933, 5.512, 22.116], [4.478, 6.271, 18.788], [9.647, 8.285, 19.758], [1.185, 8.179, 23.215], [9.932, 1.632, 23.581], [6.126, 9.631, 16.634], [6.594, 5.751, 19.814], [2.94, 3.704, 16.639], [9.934, 5.515, 22.117], [8.188, 6.923, 21.628], [9.742, 6.675, 16.403], [8.231, 10.744, 17.877], [3.343, 9.171, 17.813], [8.185, 4.397, 21.823], [8.188, 9.646, 21.818], [6.514, 2.878, 19.653], [2.934, 6.884, 23.587], [6.538, 4.073, 14.108], [2.93, 1.63, 23.571], [1.183, 4.398, 21.828], [6.437, 6.881, 23.581], [5.133, 9.889, 18.388], [0.991, 5.484, 11.973], [4.68, 4.394, 21.818], [8.182, 2.926, 23.21], [9.932, 4.074, 23.643], [4.457, 2.43, 19.645], [3.096, 0.601, 19.983], [1.18, 6.926, 21.633], [0.843, 6.517, 15.327], [2.453, 4.167, 12.795], [5.646, 7.984, 18.561], [5.969, 3.052, 16.609], [2.699, 8.67, 15.027], [3.304, 5.734, 14.269], [6.604, 7.712, 16.446], [2.106, 9.58, 16.514], [2.72, 0.746, 15.926], [4.008, 3.122, 14.082], [3.911, 7.638, 13.567], [0.99, 10.655, 17.987], [8.619, 1.829, 14.401], [7.3, 5.909, 13.527], [10.449, 2.387, 16.181], [5.798, 7.529, 14.745], [0.707, 5.178, 17.535], [0.283, 8.562, 16.791], [9.836, 3.668, 17.272], [9.301, 4.667, 15.616], [0.549, 2.929, 12.534], [3.244, 6.342, 17.216], [2.288, 5.365, 15.82], [7.362, 1.341, 15.992]]}, "notes_on_the_results": {"known_limit": "Where our DFT code holds a lanthanide's 4f shell in the core, it uses pslibrary's PAW files with an added f projector. That projector was set by agreement with VASP, so a repeat in VASP isn't wholly independent. "}, "run_times": ["melt and quench of 2 cells with the learned potential PET-MAD, 64 runs (168 atoms): 2,017 to 6,355 s each on 4 vCPUs (AMD EPYC, Intel Xeon).", "r²SCAN relaxation in our DFT code, 128 runs (168 atoms): 111 to 1,017 s each on 16 vCPUs (AMD EPYC, Intel Xeon).", "HSE06 single point in our DFT code, 4 runs (168 atoms): 610 to 1,222 s each on 16 vCPUs (AMD EPYC, Intel Xeon)."]}